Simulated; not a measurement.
{"formula": "CuPt2S4", "space_group": "P2/m", "property": "point defect", "of": {"defect": "S vacancy", "site": ["S", "2n", 0.2366, 0.5, 0.783]}, "method": {"name": "r²SCAN supercell at one k-point, searched from several starting structures in PBEsol, corrected for its size, and set against HSE06's band edges", "program": "VASP 6.6.1, with our DFT code for the band edges and the permittivity, and pydefect 0.10.1 for the correction", "known_error": "Seven anion vacancies' levels were 0.6 eV from measured ones on average; formation energies were 0.5 eV off for Schottky and Frenkel pairs, nearly all in halides, and a like calculation of neutral oxygen vacancies was 0.8 eV off."}, "notes": ["The remaining notes are on the crystal's structure and ground state.", "r²SCAN puts Cu's and Ag's filled d levels too high, so such a compound's gap is typically 0.6 to 1.1 eV too narrow, and can close."], "structure": {"cell": {"a": 6.23, "b": 6.931, "c": 6.417, "beta": 115.22}, "sites": [["Cu", "2m", 0.1612, 0, 0.3577], ["Pt", "1b", 0, 0.5, 0], ["Pt", "1h", 0.5, 0.5, 0.5], ["Pt", "2j", 0.5, 0.2484, 0], ["S", "2m", 0.2468, 0, 0.755], ["S", "2n", 0.2366, 0.5, 0.783], ["S", "4o", 0.2834, 0.2676, 0.2308]], "relaxed_in": "r²SCAN", "starting_structure": "a calculated one from the Materials Project"}, "values": {"host_band_gap_eV": 0.9, "stable_charges": [0], "transition_levels": [], "formation_energy_with_fermi_level_at_valence_band_top_eV": {"+2": 1.89, "+1": 1.5, "0": 1.35, "-1": 2.36, "-2": 3.72}, "formation_energy_with_fermi_level_in_mid_gap_eV": 1.35, "growth_for_these_energies": {"favours_the_defect": "most", "chemical_potentials_from_elements_at_0_K_eV": {"S": -0.31}, "in_equilibrium_with": ["solid PtS from the Materials Project", "solid CuS from our own calculations"]}, "opposite_growth": {"chemical_potentials_from_elements_at_0_K_eV": {"S": -0.2}, "in_equilibrium_with": ["solid PtS₂ from the Materials Project", "solid CuS from our own calculations"], "adds_to_formation_energy_eV": 0.11}}, "ground_state": {"method": "r²SCAN", "program": "our DFT code", "energy_above_hull_meV_per_atom": 0, "magnetic_order": "none"}, "notes_on_the_results": {"notes": ["Charges from +2 to −4 were calculated, in a supercell of 56 atoms whose images lie 9.7 Å apart. There, at one mean-value k-point, away from Γ, VASP relaxed 23 defect structures with PBEsol, and then, with r²SCAN, the best at each charge that the defect held. A relaxation stops, often at its first step in the second functional, once it is predicted to gain under 4 meV more in the first or 8 meV in the second, and that gain is counted. One that runs out of steps may have up to 50 meV left. The size correction (after Kumagai and Oba) uses a static permittivity of 14 to 25 by axis. Of three sites it is on the one that is lowest at a charge of 0, by 0.26 and 0.87 eV in PBEsol. Its other charges were started only there, and on another site its levels may differ.", "Aligned by the mean electrostatic potential, HSE06's valence-band top lies 0.53 eV below r²SCAN's, and its conduction-band bottom 0.11 eV above r²SCAN's, whose gap is 0.26 eV with the supercell's settings. These values leave out spin–orbit coupling, which widens the ground state's gap by 0.07 eV. Unless it is said below, a deep level stays put while those edges move, so its depth changes by that edge's shift.", "The defect is neutral at every Fermi level, with no level in the gap. No positive state was found to be stable in the gap (though the crossing (+1/0) lies only 0.15 eV inside the valence band). No negative state was found to be stable in the gap (though the crossing (0/−1) lies only 0.11 eV inside the conduction band).", "At a charge of 0, its 3 nearest Pt (at first 2.39 to 2.42 Å away) move about 0.05 Å inwards.", "At a charge of +2, +1 and −2, where it isn't stable, the last carriers may be the band's own, which only so small a cell holds near the defect."]}, "run_times": {"this_property": ["Our DFT code, r²SCAN single point (14 atoms, 40 k-points): 9 s on 4 vCPUs (AMD EPYC).", "Our DFT code, HSE06 single point with band energies (14 atoms, 72 k-points, bands at 6 k-points): 4.0 min on 16 vCPUs (AMD EPYC).", "Our DFT code, HSE06 single point (14 atoms, 72 k-points): 3.0 min on 16 vCPUs (AMD EPYC).", "Our DFT code, r²SCAN single point with band energies (14 atoms, 90 k-points, bands at 4 k-points): 18 s on 4 vCPUs (AMD EPYC).", "Our DFT code, r²SCAN DFPT Γ-point phonons, permittivity and Born charges with their ground state (14 atoms, 168 k-points, further k-points of its own for the field's response): 4.8 min on 16 vCPUs (AMD EPYC).", "pydefect, finite-size charge corrections, 21 runs: 2 to 3 s each on 4 vCPUs, summing to 51 s.", "Its runs, timed or not, include those on the perfect crystal, and any on an element, but not those behind its hull of competing phases."]}}